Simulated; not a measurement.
{"formula": "Sr2YCu2MnO7", "space_group": "Ima2", "property": "infrared spectrum", "method": {"name": "r²SCAN+U (U = 1.7 eV on Mn), from the harmonic vibrations at Γ and the Born charges, with those charges from Berry phases, and with the electronic permittivity in PBEsol+U (U = 7 eV on Cu and 3.9 eV on Mn)", "program": "dft", "known_error": "In our tests of r²SCAN on 200 measured infrared and Raman lines of 41 crystals, half of the frequencies were within 1.6% and nine in ten within 7%, soft ones worst, but no intensity was compared with a measurement; none of those tests was on a magnet."}, "notes": ["By symmetry, the optical modes are 18A2, seen in Raman spectra alone; and 19A1 + 18B1 + 20B2, seen in both Raman and infrared spectra.", "Only a few kinds of bond are examined in naming a mode's motion, so it may also stretch others.", "The magnetic order has less symmetry than the atoms, and the modes are averaged over its domains, so any splitting that it causes is left out.", "The lines are at their harmonic, transverse frequencies. Stability away from Γ wasn't calculated. Intensities are areas, averaged over directions and for a mole of the formula as it's written. A relative one has the largest as 100, and is null where symmetry forbids the line. Brackets give the direction of the field that is absorbed. Only the main shares of the kinetic energy are given.", "The remaining notes are on the crystal's structure and ground state.", "r²SCAN binds monovalent Cu in oxides too weakly against divalent Cu and the metal, by about 0.1 eV for each Cu atom in our test against measurement. So it makes Cu₂O unstable against CuO and Cu, though the real one is stable.", "r²SCAN+U can choose the wrong magnetic order, or give one to a crystal that really has none."], "caution": "Some of these results are doubtful; see the notes after them.", "values": {"infrared_active_lines": 57, "strongest_line_cm-1": 340, "its_intensity_km_per_mol": 1012, "total_intensity_km_per_mol": 8932, "highest_polar_longitudinal_frequency_cm-1": 700, "lines": [{"frequency_cm-1": 75, "symmetry": "A2", "relative_intensity": null, "raman_active": true, "kinetic_energy": "Sr 83%"}, {"frequency_cm-1": 76, "symmetry": "B1 (∥ a)", "relative_intensity": 0, "raman_active": true, "kinetic_energy": "Sr 83%"}, {"frequency_cm-1": 77, "symmetry": "A1 (∥ c)", "relative_intensity": 0, "raman_active": true, "kinetic_energy": "O 78%"}, {"frequency_cm-1": 86, "symmetry": "B2 (∥ b)", "relative_intensity": 0, "raman_active": true, "kinetic_energy": "Y 30%, Sr 20%, O 19%"}, {"frequency_cm-1": 88, "symmetry": "A1 (∥ c)", "relative_intensity": 1, "raman_active": true, "kinetic_energy": "O 42%, Y 21%, Mn 20%"}, {"frequency_cm-1": 106, "symmetry": "B2 (∥ b)", "relative_intensity": 10, "raman_active": true, "kinetic_energy": "Sr 61%, Mn 18%"}, {"frequency_cm-1": 110, "symmetry": "A1 (∥ c)", "relative_intensity": 14, "raman_active": true, "kinetic_energy": "Sr 43%, O 27%, Mn 26%"}, {"frequency_cm-1": 119, "symmetry": "A1 (∥ c)", "relative_intensity": 2, "raman_active": true, "kinetic_energy": "Sr 48%, Mn 29%, O 22%"}, {"frequency_cm-1": 120, "symmetry": "A2", "relative_intensity": null, "raman_active": true, "kinetic_energy": "Sr 87%"}, {"frequency_cm-1": 122, "symmetry": "B1 (∥ a)", "relative_intensity": 0, "raman_active": true, "kinetic_energy": "Sr 89%"}, {"frequency_cm-1": 123, "symmetry": "B1 (∥ a)", "relative_intensity": 0, "raman_active": true, "kinetic_energy": "Cu 48%, Sr 27%"}, {"frequency_cm-1": 124, "symmetry": "B2 (∥ b)", "relative_intensity": 1, "raman_active": true, "kinetic_energy": "Sr 92%"}, {"frequency_cm-1": 128, "symmetry": "A1 (∥ c)", "relative_intensity": 0, "raman_active": true, "kinetic_energy": "Sr 58%, O 26%, Mn 16%"}, {"frequency_cm-1": 129, "symmetry": "A2", "relative_intensity": null, "raman_active": true, "kinetic_energy": "Sr 87%"}, {"frequency_cm-1": 135, "symmetry": "B2 (∥ b)", "relative_intensity": 3, "raman_active": true, "kinetic_energy": "Sr 34%, Mn 27%, O 22%"}, {"frequency_cm-1": 135, "symmetry": "A1 (∥ c)", "relative_intensity": 0, "raman_active": true, "kinetic_energy": "Cu 98%"}, {"frequency_cm-1": 142, "symmetry": "A2", "relative_intensity": null, "raman_active": true, "kinetic_energy": "Cu 64%, O 19%, Sr 16%"}, {"frequency_cm-1": 144, "symmetry": "B1 (∥ a)", "relative_intensity": 0, "raman_active": true, "kinetic_energy": "Cu 59%, O 23%, Sr 18%"}, {"frequency_cm-1": 147, "symmetry": "A2", "relative_intensity": null, "raman_active": true, "kinetic_energy": "Cu 84%"}, {"frequency_cm-1": 149, "symmetry": "B2 (∥ b)", "relative_intensity": 6, "raman_active": true, "kinetic_energy": "O 36%, Cu 19%, Y 16%"}, {"frequency_cm-1": 153, "symmetry": "B2 (∥ b)", "relative_intensity": 0, "raman_active": true, "kinetic_energy": "Cu 79%"}, {"frequency_cm-1": 173, "symmetry": "A2", "relative_intensity": null, "raman_active": true, "kinetic_energy": "O 69%, Mn 22%"}, {"frequency_cm-1": 175, "symmetry": "A2", "relative_intensity": null, "raman_active": true, "kinetic_energy": "Y 85%"}, {"frequency_cm-1": 175, "symmetry": "B1 (∥ a)", "relative_intensity": 0, "raman_active": true, "kinetic_energy": "Y 87%"}, {"frequency_cm-1": 178, "symmetry": "A1 (∥ c)", "relative_intensity": 27, "raman_active": true, "kinetic_energy": "Y 50%, Cu 35%"}, {"frequency_cm-1": 178, "symmetry": "B2 (∥ b)", "relative_intensity": 26, "raman_active": true, "kinetic_energy": "Y 51%, Cu 35%"}, {"frequency_cm-1": 184, "symmetry": "A2", "relative_intensity": null, "raman_active": true, "kinetic_energy": "O 99%"}, {"frequency_cm-1": 187, "symmetry": "B2 (∥ b)", "relative_intensity": 4, "raman_active": true, "kinetic_energy": "Y 59%, Sr 37%"}, {"frequency_cm-1": 191, "symmetry": "A1 (∥ c)", "relative_intensity": 2, "raman_active": true, "kinetic_energy": "Sr 92%"}, {"frequency_cm-1": 192, "symmetry": "B1 (∥ a)", "relative_intensity": 4, "raman_active": true, "kinetic_energy": "O 91%"}, {"frequency_cm-1": 196, "symmetry": "B1 (∥ a)", "relative_intensity": 13, "raman_active": true, "kinetic_energy": "O 79%"}, {"frequency_cm-1": 206, "symmetry": "B1 (∥ a)", "relative_intensity": 0, "raman_active": true, "kinetic_energy": "Y 36%, O 34%, Cu 18%"}, {"frequency_cm-1": 215, "symmetry": "A2", "relative_intensity": null, "raman_active": true, "kinetic_energy": "O 80%"}, {"frequency_cm-1": 217, "symmetry": "B1 (∥ a)", "relative_intensity": 74, "raman_active": true, "kinetic_energy": "O 51%, Sr 27%"}, {"frequency_cm-1": 224, "symmetry": "A1 (∥ c)", "relative_intensity": 0, "raman_active": true, "kinetic_energy": "O 86%"}, {"frequency_cm-1": 225, "symmetry": "B2 (∥ b)", "relative_intensity": 3, "raman_active": true, "kinetic_energy": "O 87%"}, {"frequency_cm-1": 232, "symmetry": "B1 (∥ a)", "relative_intensity": 7, "raman_active": true, "kinetic_energy": "O 88%"}, {"frequency_cm-1": 235, "symmetry": "A2", "relative_intensity": null, "raman_active": true, "kinetic_energy": "O 64%, Mn 31%"}, {"frequency_cm-1": 252, "symmetry": "B2 (∥ b)", "relative_intensity": 15, "raman_active": true, "kinetic_energy": "O 80%, Mn 19%"}, {"frequency_cm-1": 258, "symmetry": "A1 (∥ c)", "relative_intensity": 29, "raman_active": true, "kinetic_energy": "O 73%, Mn 26%"}, {"frequency_cm-1": 294, "symmetry": "A1 (∥ c)", "relative_intensity": 0, "raman_active": true, "kinetic_energy": "O 66%, Mn 27%"}, {"frequency_cm-1": 297, "symmetry": "B2 (∥ b)", "relative_intensity": 5, "raman_active": true, "kinetic_energy": "O 87%"}, {"frequency_cm-1": 308, "symmetry": "A2", "relative_intensity": null, "raman_active": true, "kinetic_energy": "O 87%"}, {"frequency_cm-1": 309, "symmetry": "B1 (∥ a)", "relative_intensity": 0, "raman_active": true, "kinetic_energy": "O 88%"}, {"frequency_cm-1": 318, "symmetry": "B2 (∥ b)", "relative_intensity": 0, "raman_active": true, "kinetic_energy": "Cu 92%"}, {"frequency_cm-1": 318, "symmetry": "A1 (∥ c)", "relative_intensity": 0, "raman_active": true, "kinetic_energy": "Cu 93%"}, {"frequency_cm-1": 326, "symmetry": "B2 (∥ b)", "relative_intensity": 0, "raman_active": true, "kinetic_energy": "O 100%"}, {"frequency_cm-1": 337, "symmetry": "B1 (∥ a)", "relative_intensity": 0, "raman_active": true, "kinetic_energy": "Cu 78%"}, {"frequency_cm-1": 337, "symmetry": "A2", "relative_intensity": null, "raman_active": true, "kinetic_energy": "Cu 78%"}, {"frequency_cm-1": 340, "symmetry": "B1 (∥ a)", "relative_intensity": 100, "raman_active": true, "kinetic_energy": "O 50%, Y 30%, Mn 15%"}, {"frequency_cm-1": 348, "symmetry": "B2 (∥ b)", "relative_intensity": 68, "raman_active": true, "kinetic_energy": "O 83%, Cu 16%"}, {"frequency_cm-1": 348, "symmetry": "A1 (∥ c)", "relative_intensity": 70, "raman_active": true, "kinetic_energy": "O 83%, Cu 16%"}, {"frequency_cm-1": 355, "symmetry": "B2 (∥ b)", "relative_intensity": 17, "raman_active": true, "kinetic_energy": "Mn 56%, O 42%", "motion": "stretches Mn–O"}, {"frequency_cm-1": 363, "symmetry": "A1 (∥ c)", "relative_intensity": 17, "raman_active": true, "kinetic_energy": "O 87%"}, {"frequency_cm-1": 376, "symmetry": "A2", "relative_intensity": null, "raman_active": true, "kinetic_energy": "O 88%"}, {"frequency_cm-1": 377, "symmetry": "B1 (∥ a)", "relative_intensity": 0, "raman_active": true, "kinetic_energy": "O 88%"}, {"frequency_cm-1": 413, "symmetry": "A2", "relative_intensity": null, "raman_active": true, "kinetic_energy": "O 98%"}, {"frequency_cm-1": 413, "symmetry": "A1 (∥ c)", "relative_intensity": 58, "raman_active": true, "kinetic_energy": "O 89%", "motion": "stretches Mn–O"}, {"frequency_cm-1": 426, "symmetry": "B1 (∥ a)", "relative_intensity": 0, "raman_active": true, "kinetic_energy": "O 98%"}, {"frequency_cm-1": 433, "symmetry": "A1 (∥ c)", "relative_intensity": 0, "raman_active": true, "kinetic_energy": "O 97%"}, {"frequency_cm-1": 443, "symmetry": "B2 (∥ b)", "relative_intensity": 0, "raman_active": true, "kinetic_energy": "O 100%"}, {"frequency_cm-1": 476, "symmetry": "A1 (∥ c)", "relative_intensity": 0, "raman_active": true, "kinetic_energy": "O 100%", "motion": "stretches Cu–O"}, {"frequency_cm-1": 480, "symmetry": "B1 (∥ a)", "relative_intensity": 0, "raman_active": true, "kinetic_energy": "O 100%", "motion": "stretches Cu–O"}, {"frequency_cm-1": 515, "symmetry": "B2 (∥ b)", "relative_intensity": 4, "raman_active": true, "kinetic_energy": "O 91%", "motion": "stretches Mn–O"}, {"frequency_cm-1": 518, "symmetry": "A2", "relative_intensity": null, "raman_active": true, "kinetic_energy": "O 100%"}, {"frequency_cm-1": 543, "symmetry": "B2 (∥ b)", "relative_intensity": 8, "raman_active": true, "kinetic_energy": "O 100%", "motion": "stretches Mn–O"}, {"frequency_cm-1": 563, "symmetry": "A2", "relative_intensity": null, "raman_active": true, "kinetic_energy": "O 66%, Mn 33%", "motion": "stretches Mn–O"}, {"frequency_cm-1": 605, "symmetry": "A1 (∥ c)", "relative_intensity": 2, "raman_active": true, "kinetic_energy": "O 97%", "motion": "stretches Mn–O"}, {"frequency_cm-1": 629, "symmetry": "A2", "relative_intensity": null, "raman_active": true, "kinetic_energy": "O 87%", "motion": "stretches Cu–O"}, {"frequency_cm-1": 629, "symmetry": "B1 (∥ a)", "relative_intensity": 1, "raman_active": true, "kinetic_energy": "O 86%", "motion": "stretches Cu–O"}, {"frequency_cm-1": 632, "symmetry": "B2 (∥ b)", "relative_intensity": 68, "raman_active": true, "kinetic_energy": "O 90%", "motion": "stretches Cu–O"}, {"frequency_cm-1": 634, "symmetry": "A1 (∥ c)", "relative_intensity": 93, "raman_active": true, "kinetic_energy": "O 87%", "motion": "stretches Cu–O"}, {"frequency_cm-1": 638, "symmetry": "B1 (∥ a)", "relative_intensity": 99, "raman_active": true, "kinetic_energy": "O 67%, Mn 32%", "motion": "stretches Mn–O"}, {"frequency_cm-1": 639, "symmetry": "B2 (∥ b)", "relative_intensity": 25, "raman_active": true, "kinetic_energy": "O 97%", "motion": "stretches Cu–O"}, {"frequency_cm-1": 650, "symmetry": "A2", "relative_intensity": null, "raman_active": true, "kinetic_energy": "O 97%", "motion": "stretches Cu–O"}]}, "structure": {"cell": {"a": 23.21, "b": 5.384, "c": 5.386}, "sites": [["Sr", "8c", 0.149, 0.0064, 0], ["Y", "4a", 0, 0, 0.0029], ["Cu", "8c", 0.0707, 0.5006, 0.0025], ["Mn", "4b", 0.25, 0.5666, 0.0451], ["O", "4b", 0.25, 0.5924, 0.3992], ["O", "8c", 0.0625, 0.2481, 0.7546], ["O", "8c", 0.0624, 0.7487, 0.7513], ["O", "8c", 0.1722, 0.0058, 0.4973]], "relaxed_in": "r²SCAN+U (U = 1.7 eV on Mn)", "starting_structure": "a calculated one from the Materials Project"}, "ground_state": {"method": "r²SCAN+U", "program": "dft", "energy_above_hull_meV_per_atom": 63, "magnetic_order": "ferrimagnetic"}, "notes_on_the_results": {"notes": ["HSE06 gave no electronic permittivity. In HSE06 the crystal doesn't keep its magnetic order. So PBEsol stood in for HSE06, with a U of 7 eV on Cu and 3.9 eV on Mn. In our tests PBEsol+U's value was 8 to 34% above HSE06's in seven magnets, and 81% in one with a narrow gap, so it doesn't compare well with another crystal's in HSE06.", "The second strongest line, at 638 cm⁻¹, is 99% as strong as the strongest, so a small error could make them change places.", "The Born charges, as means over directions and each element's atoms, are 2.56 for Sr, 3.90 for Y, 1.93 for Cu, 2.87 for Mn and −2.25 for O. A line's dipole needn't follow from the mean Born charges, since their principal values run from 1.13 to 2.33 for Cu, from 1.59 to 3.69 for Mn and from −3.70 to −1.32 for O.", "The remaining notes are on the crystal's structure and ground state.", "The crystal has moments on Cu, which has no U, and in our tests on such compounds the gap in r²SCAN+U was typically a third of HSE06's."]}, "run_times": {"this_property": ["r²SCAN+U finite-difference Γ-point phonons with their ground state (26 atoms, 135 k-points, spin-polarised): 34 min on 16 vCPUs (AMD EPYC).", "r²SCAN+U single point with Berry-phase polarisation, 83 runs (26 atoms, 7×7×7 k-mesh, spin-polarised): 65 s to 7.7 min each on 16 vCPUs, summing to 4.0 h.", "HSE06 single point (26 atoms, 25 k-points, spin-polarised): 10 min on 16 vCPUs (AMD EPYC).", "PBEsol+U single point, 2 runs (26 atoms, 25 k-points, spin-polarised): 20 to 22 s each on 4 vCPUs (AMD EPYC).", "PBEsol+U single point (26 atoms, 135 k-points, spin-polarised): 84 s on 16 vCPUs (Intel Xeon).", "PBEsol+U search for the lowest filling of the orbitals (26 atoms, 9 k-points, spin-polarised, light settings): 14 s on 4 vCPUs (AMD EPYC).", "PBEsol+U single point with band energies, 2 runs (26 atoms, 135 k-points, spin-polarised): 35 s (bands at 30 k-points) and 65 s (bands at 127 k-points) on 16 vCPUs (AMD EPYC).", "PBEsol+U DFPT permittivity and Born charges with their ground state (26 atoms, 135 k-points, further k-points of its own for the field's response, spin-polarised): 8.3 min on 16 vCPUs (Intel Xeon).", "Together these used 79 vCPU-hours."]}}